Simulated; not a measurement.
{"property": "migration barrier of a dopant or an impurity", "host": "BAs", "host_structure": "zinc-blende", "guest": "N", "defect": "interstitial N", "charge": -1, "unpaired_electrons": 0, "choice_of_charge": "A rough first look in r²SCAN tried the charges +3, +1, 0 and −1, and set aside +3, for which it had no lowest form that held its carriers. This one was taken as the lowest of the rest over part of the gap. It needn't be the stable one at a given Fermi level.", "definition": "The highest point of the lowest path that was found on which the guest can travel without end in at least one direction, counted from the defect's lowest form (a form is a relaxed local minimum), at a fixed charge and spin. As for diffusion in equilibrium, the path needn't pass through that form, though a guest that starts there has to get out of it first. The guest may take a host atom's site while that atom stays beside it (within 3.3 Å for the lowest form, unless the path has a lower one, and about 4.7 Å on the way, or 0.3 Å more in the larger cell). It leaves out the energy to form the defect, and any trapping at others.", "method": "Plane-wave PAW DFT in our DFT code, on the host's r²SCAN lattice, with the supercell fixed and all atoms free. Forms were relaxed from many starts and joined by climbing-image elastic bands, in r²SCAN at 420 eV, in 64 sites with 2×2×2 k-points. The search then went on from its low forms and hops in 216 sites with one mean-value k-point. In all it took 82 relaxations and 47 bands in r²SCAN. r²SCAN's barrier is from single points on the deciding structures, at 520 eV with 2×2×2 k-points. HSE06's adds to each of those the change from r²SCAN to HSE06 in the 64-site cell, where both relaxed the forms and the bands. HSE06 had no search of its own. The barrier has no spin polarisation. Single points at 420 eV, with the searches' k-points, then tested the lowest form and the highest saddle against r²SCAN's triplet and, if that lay under 2.5 eV above, against a start with opposite spins. Warnings about magnetism can come from those. A charged cell has a uniform background, and no correction, which would nearly cancel in a barrier. There is no zero-point, thermal, spin–orbit or added dispersion term.", "known_errors": "Against measured barriers of interstitials, r²SCAN missed 13 in covalent semiconductors, mostly silicon, by 0.11 eV on average (at worst 0.75 too low); 5 of H, Li and He in TiO₂, SnO₂ and In₂O₃ by 0.42 eV on average (at worst 1.15 too low); and 10 loosely measured ones, most in nitrides, by 0.43 eV on average (at worst 1.15 too low). HSE06 did about as well. None was of a halogen or in HfO₂, ZrO₂ or Al₂O₃, and a measured barrier can include trapping or be along a harder direction. The search can miss a lower form or path. A second one, with other random starts and twice the effort, moved 3 of 97 barriers by over 0.1 eV. VASP, on the same structures, came within 0.02 eV of 18 r²SCAN barriers of closed-shell defects in hosts with a gap, on average, and 0.11 at worst.", "migration_barrier_eV": {"r2SCAN": 1.44, "HSE06": 1.6}, "r2SCAN_barrier_is_for_travel": "in all three dimensions", "directions": {"about": "These are r²SCAN's as relaxed, and those by extent count from form A. Directions and planes are in the conventional cell, and stand for their equivalents, which together may span more dimensions than one path does. All but the lowest had a lighter search, and so are upper bounds.", "r2SCAN_barriers_by_extent_of_travel_eV": {"in all three dimensions": 1.37}}, "path": {"about": "Structures and energies here are r²SCAN's as relaxed, before the final single points, and energies count from form A. A letter stands for all of a form's copies by symmetry, and a hop may be taken either way. Up to five of the lowest forms are listed, with those on the path. Other atoms than those named may lie well off their sites. A hop's end can differ from its form's energy, since with few k-points the copies do, and since nearly alike structures count as one form.", "forms": {"A": {"r2SCAN_energy_eV": 0.0, "is": "N between the sites. Nearest to the guest are 1 B at 1.38 Å and 1 As at 1.72 Å."}, "B": {"r2SCAN_energy_eV": 0.07, "is": "N between the sites. Nearest to the guest are 2 B at 1.47 to 1.49 Å and 1 As at 1.80 Å."}}, "hops": [{"hop": 1, "between": ["A", "B"], "largest_moves": "N by 1.0 Å and As by 0.9 Å", "r2SCAN_energies_along_it_eV": [0.0, 0.62, 0.15, 0.14, 0.08]}, {"hop": 2, "between": ["A", "B"], "largest_moves": "N by 1.0 Å", "r2SCAN_energies_along_it_eV": [0.16, 0.21, 0.73, 0.22, 0.1]}, {"hop": 3, "between": ["A", "A"], "largest_moves": "N by 0.8 Å", "r2SCAN_energies_along_it_eV": [0.0, 0.33, 1.37, 0.37, 0.0], "is_the_highest": true}], "a_sequence_of_hops_that_repeats": [1, 2, 3], "at_the_highest_saddle": "Nearest to the guest are 1 B at 1.35 Å and 2 As at 1.99 Å."}, "r2SCAN_as_relaxed_by_sites_in_the_supercell_eV": {"64": 1.47, "216": 1.37, "64, for the larger cell's form and saddle": 1.47}, "structures": {"about": "The cells are the host's r²SCAN ones. The atoms are those within 4.5 Å of the guest, in Å from it, as r²SCAN relaxed them. The saddle needn't lie beside the lowest form.", "space_group": "F-43m (216)", "conventional_cell_ang": [[4.784, 0.0, 0.0], [0.0, 4.784, 0.0], [0.0, 0.0, 4.784]], "supercell_ang": [[0.0, -14.351, 0.0], [-14.351, 0.0, 0.0], [0.0, 0.0, -14.351]], "lowest_form": ["N 0.00 0.00 0.00", "B -0.52 1.20 0.45", "As 1.15 -0.36 -1.22", "As -1.67 -0.03 1.59", "B 2.23 -1.40 0.15", "B -0.24 -1.39 -2.30", "As 0.85 2.37 1.48", "B -0.35 -1.25 2.62", "As 0.88 -2.43 1.38", "As -1.55 2.36 -0.93", "B -2.70 -1.25 0.26", "As -1.46 -2.43 -0.96", "B 2.14 1.10 -2.22", "B 2.06 1.11 2.60", "As 3.27 -0.10 1.39", "B -2.68 1.11 -2.14", "As -1.47 -0.10 -3.35", "B -0.30 -3.66 0.22", "As 0.87 -0.08 3.81", "As -3.89 -0.08 -0.95", "B 2.07 3.50 0.24", "B -2.83 1.14 2.75", "As 3.27 2.29 -0.96", "B -0.32 3.50 -2.15", "As 0.88 2.29 -3.35", "As 3.38 -2.58 -1.00", "As 0.91 -2.58 -3.45", "B -0.33 3.54 2.67", "B -2.74 3.54 0.25"], "highest_saddle": ["N 0.00 0.00 0.00", "B -1.35 0.01 -0.01", "As 0.30 -1.39 -1.39", "As 0.30 1.39 1.39", "B 1.38 -0.04 -2.46", "B 1.38 2.46 0.04", "B 1.38 -2.46 -0.04", "B 1.38 0.04 2.46", "As -2.38 -1.23 1.23", "As -2.38 1.24 -1.24", "As 2.49 -1.18 1.18", "As 2.49 1.19 -1.19", "B -1.07 -2.37 2.37", "B -1.07 2.37 -2.37", "B -1.07 -2.45 -2.45", "B -1.07 2.45 2.45", "B 3.71 0.00 0.00", "As 0.13 -3.57 1.17", "As 0.13 -1.17 3.57", "As 0.13 1.17 -3.58", "As 0.13 3.58 -1.17", "B -3.50 0.01 2.42", "B -3.50 -2.42 -0.01", "B -3.50 -0.01 -2.42", "B -3.50 2.42 0.01", "As -2.27 -3.59 -1.21", "As -2.27 1.21 3.59", "As -2.27 -1.20 -3.60", "As -2.27 3.60 1.20"]}, "warnings_in_any_run_including_those_set_aside": {"cutoff_below_recommended": "The cutoff of 420 eV is below the recommended 500 eV.", "neb_end_point": "The last end point has a residual force of 0.111 eV/Å, so the barrier from this end point is underestimated.", "lost_moment": "An atom or the cell lost its initial magnetic moment."}, "run_times": ["a first look at one charge, with several r²SCAN relaxations side by side, in our DFT code (65 atoms): 556 s on 16 vCPUs (AMD EPYC).", "a stretch of the search, which is many r²SCAN relaxations and elastic bands, in our DFT code, 3 runs (65 to 217 atoms): 3,200 to 6,334 s each on 16 vCPUs (AMD EPYC).", "r²SCAN single point, in our DFT code, 2 runs (65 atoms): 33 to 48 s each on 16 vCPUs (AMD EPYC).", "r²SCAN single point, at the higher cutoff and on the finer mesh, in our DFT code, 3 runs (217 atoms): 214 to 264 s each on 16 vCPUs (AMD EPYC).", "relaxations in r²SCAN and then in HSE06, in our DFT code, 2 runs (65 atoms): 123 to 155 s each on 16 vCPUs (AMD EPYC).", "elastic bands in r²SCAN and then in HSE06, with their ends' relaxations, in our DFT code (65 atoms): 759 s on 16 vCPUs (AMD EPYC).", "HSE06 single point, in our DFT code (65 atoms): 93 s on 16 vCPUs (AMD EPYC).", "r²SCAN single points that test a closed shell against spin-polarised states, in our DFT code (217 atoms): 499 s on 16 vCPUs (AMD EPYC).", "r²SCAN and HSE06 single points that test a closed shell against spin-polarised states, in our DFT code, 2 runs (65 atoms): 389 to 611 s each on 16 vCPUs (AMD EPYC)."]}